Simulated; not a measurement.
{"formula": "WPd6In", "space_group": "P4/mmm", "property": "magnetic moments under pressure", "method": {"name": "r²SCAN, from cells of slightly less and more volume with the shape and atoms relaxed, at 0 K", "program": "dft", "known_error": "In our tests of r²SCAN on three strongly magnetic metals, the net moment's fall with pressure was within 12% of the measured one in two of them, but three times too small in YFe₂, and in 29 crystals whose d ln m/d ln V was 1 or more, another meta-GGA found no magnetic order in half, and typically differed by a factor of two in the rest."}, "notes": ["The values leave out spin–orbit coupling."], "caution": "The crystal's structure or ground state is in some doubt; see the notes after the results.", "structure": {"cell": {"a": 3.936, "c": 7.954}, "sites": [["W", "1a", 0, 0, 0], ["Pd", "1c", 0.5, 0.5, 0], ["Pd", "1d", 0.5, 0.5, 0.5], ["Pd", "4i", 0, 0.5, 0.236], ["In", "1b", 0, 0, 0.5]], "relaxed_in": "r²SCAN", "starting_structure": "a calculated one from the Alexandria database"}, "values": {"log_moment_slope_with_log_volume": 3.95, "hydrostatic_bulk_modulus_GPa": 189}, "ground_state": {"method": "r²SCAN", "program": "dft", "energy_above_hull_meV_per_atom": 50, "magnetic_order": "ferromagnetic", "kind_of_order_is_decided_in_this_method": false}, "notes_on_the_results": {"notes": ["With 2% less and more volume (steps of 0.02 in ln V), and the shape and atoms relaxed, in the same magnetic order, the pressure changes by +4.00 and −3.58 GPa, which is a bulk modulus of 189 GPa. Each 1% of volume changes a by 0.32% and c by 0.35%.", "The integral of the spin density's size, which is 0.10 μB per atom, changes by −9.20% when squeezed and by +6.60% when stretched, so d ln m/d ln V is 3.95. The net moment changes by −0.060 and +0.040 μB per formula unit.", "The remaining notes are on the crystal's structure and ground state.", "The magnetic order is undecided, since the lowest states are too close to rank with confidence. DFT often gives a metal weak moments that the real one lacks, so this one's may not be real.", "The moments vanish in a run with spin–orbit coupling, so the magnetic order that is given may exist only without it."]}, "run_times": {"this_property": ["r²SCAN relaxation in a fixed cell, 5 runs (8 atoms, 810 k-points, spin-polarised): from 15 s (1 step) to 36 s (3 steps) on 16 vCPUs (Intel Xeon), summing to 2.4 min."]}}